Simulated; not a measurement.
{"formula": "Y3NTe3", "space_group": "P2_1/c", "property": "Seebeck coefficient against doping and temperature", "of": {"carriers": "electrons"}, "method": {"name": "Boltzmann equation at a constant relaxation time, on r²SCAN's bands with spin–orbit coupling and without rVV10", "program": "The DFT code and BoltzTraP2 26.3.1", "known_error": "In our only tests with gaps over 1 eV in r²SCAN, on three oxides and TiCoSb, whose gaps reach 2.2 eV, it fell short of all 14 measured coefficients, typically by a third. Our checks add no k-points between the lines that a note describes, so a value can occasionally be off by several times what they show, above all where many bands cross near an edge, as in a supercell."}, "notes": ["Each mass is that of one parabolic band with as many electrons and the same conductivity or Seebeck coefficient.", "The values without an axis are for grains of all orientations side by side. In so low a symmetry the axes are the conductivity's principal ones, which are found anew at each doping and temperature.", "While one sign of carrier conducts, the coefficient depends on how the relaxation time changes with energy, and not on its length. The second set of values has scattering in proportion to the density of states, which in doped crystals missed measurements by more, nearly always falling short, and sometimes had the wrong sign.", "The highest power factor is sought among the dopings of 10¹⁷ to 10²¹ per cm³ that give the coefficient the carriers' own sign, and leave the Fermi level within 0.5 eV of the gap.", "Doping only moves the Fermi level in the static crystal's bands, which is crude at 10²¹ per cm³. Phonon drag and polarons are left out, and whether the crystal can be so doped or so heated isn't calculated.", "The remaining notes are on the crystal's structure and ground state.", "The gap in r²SCAN+rVV10 is typically 20 to 30% too narrow, by our tests.", "With spin–orbit coupling a gap in r²SCAN+rVV10 is usually too narrow, so it needn't be nearer the real one than the gap without."], "caution": "The crystal's structure or ground state is in some doubt; see the notes after the results.", "values": {"net_doping_per_cm3": [1e+18, 1e+19, 1e+20, 1e+21], "seebeck_coefficient_microvolt_per_K": {"300 K": [-566, -369, -182, -58], "600 K": [-660, -462, -268, -100], "900 K": [-703, -511, -314, -128]}, "seebeck_coefficient_with_scattering_by_density_of_states_microvolt_per_K": {"300 K": [-512, -315, -127, -18], "600 K": [-599, -401, -207, -57], "900 K": [-612, -456, -261, -91]}, "seebeck_coefficient_by_axis_microvolt_per_K": {"best conducting": {"300 K": [-568, -371, -184, -52], "600 K": [-659, -461, -266, -95], "900 K": [-702, -508, -312, -126]}, "second": {"300 K": [-556, -358, -192, -57], "600 K": [-664, -466, -270, -85], "900 K": [-694, -501, -304, -154]}, "third": {"300 K": [-574, -377, -168, -74], "600 K": [-661, -463, -271, -127], "900 K": [-712, -526, -331, -106]}}, "conductivity_over_relaxation_time_1e18_per_ohm_m_s": {"300 K": [0.025, 0.25, 2.4, 16], "600 K": [0.019, 0.19, 1.9, 14], "900 K": [0.016, 0.15, 1.5, 12]}, "conductivity_over_relaxation_time_by_axis_1e18_per_ohm_m_s": {"best conducting": {"300 K": [0.039, 0.39, 3.7, 25], "600 K": [0.03, 0.3, 2.9, 22], "900 K": [0.024, 0.24, 2.3, 19]}, "second": {"300 K": [0.018, 0.18, 1.7, 13], "600 K": [0.014, 0.14, 1.4, 11], "900 K": [0.011, 0.11, 1.1, 9.3]}, "third": {"300 K": [0.017, 0.17, 1.7, 9.3], "600 K": [0.013, 0.13, 1.2, 9.7], "900 K": [0.011, 0.11, 1.1, 8.6]}}, "undoped_seebeck_coefficient_microvolt_per_K": {"600 K": 508, "900 K": 343}, "undoped_seebeck_coefficient_with_scattering_by_density_of_states_microvolt_per_K": {"600 K": 1029, "900 K": 685}, "undoped_seebeck_coefficient_by_axis_microvolt_per_K": {"best conducting": {"600 K": 650, "900 K": 438}, "second": {"600 K": 337, "900 K": 220}, "third": {"600 K": 403, "900 K": 299}}, "undoped_conductivity_over_relaxation_time_1e18_per_ohm_m_s": {"600 K": 1.8e-05, "900 K": 0.002}, "undoped_conductivity_over_relaxation_time_by_axis_1e18_per_ohm_m_s": {"best conducting": {"600 K": 2.7e-05, "900 K": 0.0029}, "second": {"600 K": 1.5e-05, "900 K": 0.0018}, "third": {"600 K": 1.1e-05, "900 K": 0.0013}}, "undoped_carriers_of_each_sign_per_cm3": {"600 K": 250000000000000.0, "900 K": 3.6e+16}, "fermi_level_above_the_conduction_band_bottom_eV": {"300 K": [-0.11, -0.05, 0.02, 0.16], "600 K": [-0.28, -0.16, -0.03, 0.14], "900 K": [-0.47, -0.29, -0.11, 0.11]}, "conductivity_mass_in_electron_masses": {"300 K": [1.1, 1.1, 1.2, 1.8], "600 K": [1.5, 1.5, 1.5, 2.0], "900 K": [1.8, 1.8, 1.9, 2.3]}, "seebeck_mass_in_electron_masses": {"300 K": [1.8, 1.8, 1.8, 2.0], "600 K": [1.8, 1.8, 1.8, 1.8], "900 K": [1.8, 1.8, 1.8, 1.6]}, "highest_power_factor_over_relaxation_time_1e10_W_per_m_K2_s": {"300 K": 8.1, "600 K": 17, "900 K": 23}, "doping_at_that_power_factor_per_cm3": {"300 K": 2e+20, "600 K": 4e+20, "900 K": 5e+20}, "seebeck_coefficient_at_that_power_factor_microvolt_per_K": {"300 K": -150, "600 K": -165, "900 K": -179}, "gap_of_these_bands_eV": 1.3}, "structure": {"cell": {"a": 8.086, "b": 11.914, "c": 8.629, "beta": 108.86}, "sites": [["Y", "4e", 0.1028, 0.0236, 0.3622], ["Y", "4e", 0.2668, 0.7095, 0.1547], ["Y", "4e", 0.3391, 0.0882, 0.7952], ["N", "4e", 0.1734, 0.5349, 0.1238], ["Te", "4e", 0.0083, 0.234, 0.6871], ["Te", "4e", 0.2757, 0.5202, 0.5862], ["Te", "4e", 0.4536, 0.1916, 0.517]], "relaxed_in": "r²SCAN+rVV10", "starting_structure": "a calculated one from the Materials Project"}, "ground_state": {"method": "r²SCAN+rVV10", "program": "dft", "energy_above_hull_meV_per_atom": 0, "magnetic_order": "none"}, "notes_on_the_results": {"notes": ["The bands have a gap of 1.30 eV, against a gap of 1.46 eV without spin–orbit coupling.", "Within 0.3 eV of their bottom, the conduction bands have minima at the zone-boundary point k = (0.5, 0, 0) (one valley), at Γ (one valley), at the zone-boundary point k = (0, 0, 0.5) (one valley, 0.13 eV higher) and at a point near k = (0.17, 0, 0.08) (2 valleys, 0.29 eV higher). Here k is in the reciprocal axes of the conventional cell. Valleys with a barrier of under 15 meV between them count as one. Where two bands cross, the interpolation can make the crossing look like a valley.", "The sums count the calculated bands' states within 1.2 eV of the band edges, with BoltzTraP2's limit on the Fermi function's argument (fd._FD_XMAX) set to 60. For the second set, our script finds the mean squared velocity at each energy in bins of 0.005 meV, on up to eight randomly shifted k-meshes.", "BoltzTraP2 interpolated the bands from 621 k-points that symmetry leaves distinct, and misses further points near the edges by about 1 meV. The crystal's lattice planes lie up to 11.9 Å apart, so each k-point near a band edge was put on a line of 16 across the zone, at right angles to those planes. As a check, the sums were repeated with lines of half as many, and with a Fourier series that is smoother from one line to the next, each time with other random shifts. That changes the given tables of Seebeck coefficients and conductivities by 2% or less, with a coefficient's size taken as at least 86 μV/K and at most 500.", "At 900 K and light doping, the undoped crystal's own electrons and holes shrink the second set's values. Those values then hang on the gap.", "The undoped values hang on the gap, and the coefficient above all on the assumption that electrons and holes have the same relaxation time. At 600 and 900 K they hold only for a perfect crystal, since a real one's defects can outnumber so few carriers. At 300 K so few carriers cross the gap that they aren't given.", "The remaining notes are on the crystal's structure and ground state.", "The ground state's band edges weren't searched for again with spin–orbit coupling, so its gap with that may be too wide."]}, "run_times": {"this_property": ["r²SCAN single point (28 atoms, 12 k-points): 27 s on 4 vCPUs (AMD EPYC).", "r²SCAN single point (28 atoms, 48 k-points): 18 s on 16 vCPUs (AMD EPYC).", "r²SCAN single point with band energies, 2 runs (28 atoms, 12 k-points): 15 s (bands at 25 k-points) and 36 s (bands at 62 k-points) on 16 vCPUs (AMD EPYC).", "r²SCAN+SOC single point with band energies, 4 runs (28 atoms, 12 k-points): from 85 s (bands at 20 k-points) to 4.2 min (bands at 59 k-points) on 16 vCPUs (Intel Xeon), summing to 11 min.", "r²SCAN+SOC single point with band energies, 5 runs (28 atoms, 12 k-points): from 3.5 min to 23 min (both of those: bands at 95 k-points) on 16 vCPUs (Intel Xeon), summing to 48 min.", "BoltzTraP2, band interpolation and Boltzmann transport, 3 runs (28 atoms, 19 bands): from 16 s to 34 s (both of those: 621 irreducible k-points) on 4 vCPUs (AMD EPYC), summing to 76 s.", "BoltzTraP2, band interpolation and search for valleys (28 atoms, 19 bands, 154 irreducible k-points): 2 s on 4 vCPUs (AMD EPYC).", "Together these used 16 vCPU-hours."]}}